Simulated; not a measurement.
{"material": "Ta(110) on Al-ended Ti₂AlC(0001) (211 MAX structure)", "family": "metal films on conducting carbides and nitrides", "design": {"metal": "Ta(110)", "substrate": "Ti2AlC(0001):Al"}, "interface": "Ta(110) on Al-ended Ti₂AlC(0001) (211 MAX structure)", "metal_structure": "bcc", "model": "A clean film on a clean face, at 0 K. It is strained to a common cell with at least six of its atoms to a layer, and never to a smaller one or a multiple of that, even where the two lattices match, so it usually meets the face at many different sites. The work of adhesion is the work to part them, or twice the metal's surface energy if that is less. The contact angle follows from it by the Young–Dupré equation.", "method": "r²SCAN+rVV10 with PAW at 450 eV, in the DFT code. The learned potential PET-MAD searched for the face's reconstruction and the film's placing, and DFT relaxed the lowest that it found, with the ceramic's lower half held and the film's outer layers rigid. There is no dipole correction. Each material's crystal and surface energy, and an insulator's band edges, were calculated once beforehand, and aren't among this design's timed runs.", "check_against_measurements": {"summary": "The work of adhesion was compared with published wetting, mostly read at second hand (Samsonov 1980, Xiao 1996, Nicholas 1998, Frage 2002, and others). Nearly all is of liquid drops, whose works were divided by 0.78, the median ratio of the liquids' measured tensions to the calculated surface energies. Only six pairs on these crystals were scored, too few for a verdict. Changes between Ag, Cu, Co and Ni on TiN were 0.89 J/m² off, against 1.68 for predicting none. The one change of substrate was 2.7 J/m² off, against a single doubtful angle for Co on ZrN, so the least change is supported only for a change of metal. On TiN and TiC, Ag, Cu, Co and Sn came out 0.5 to 1.2 J/m² too high. Pairs that reacted in the laboratory or were disputed were left out, though some are allowed here, such as Co on TiC. The angle was not scored, and the height is unchecked. Those six are all on the rock salt structure. Two that were found later, Cu on Mo₂C and Ag on Ti₂SnC, were missed by 0.1 and 0.2 J/m². The second was calculated to wet fully, so its value is just twice silver's surface energy. The other structures are unchecked, as are films of Sb, Bi and compounds.", "properties": {"work of adhesion": {"bar": "missed, with an error in a change of 1.30 J/m² where at most 0.45 was allowed, on 4 independent changes where 8 were needed", "least_change_taken_as_resolved": "1.5 J/m²"}}}, "warnings": ["This face's ending names its highest atoms, or an ionic crystal's highest cation, which needn't make up its whole outer plane."], "work_of_adhesion_J_per_m2": 4.16, "work_to_part_J_per_m2": 4.16, "work_to_part_before_sides_relax_J_per_m2": 4.35, "work_to_part_by_PET_MAD_J_per_m2": 3.9, "given_back_as_sides_relax_J_per_m2": {"film": 0.09, "ceramic": 0.1}, "contact_angle_degrees": 63, "metal_surface_energy_J_per_m2": 2.86, "ceramic_surface_energy_mean_of_both_faces_J_per_m2": 2.33, "first_layer_above_highest_ceramic_atom_angstrom": 2.27, "first_layer_to_nearest_ceramic_atom": {"Ta–Al": {"least_angstrom": 2.74, "mean_angstrom": 2.79, "film_atoms": 11, "film_atoms_near_the_least": 11, "near_means_within_angstrom": 0.35}, "Ta–Ti": {"least_angstrom": 4.57, "mean_angstrom": 4.66, "film_atoms": 11, "film_atoms_near_the_least": 11, "near_means_within_angstrom": 0.35}, "Ta–C": {"least_angstrom": 5.75, "mean_angstrom": 5.87, "film_atoms": 11, "film_atoms_near_the_least": 11, "near_means_within_angstrom": 0.35}}, "in_the_top_angstrom_of_a_cell_of_the_bare_face": "1 Al", "area_angstrom2": 80.5, "film_principal_strains": [-0.0136, -0.0335], "angle_as_laid_between_film_shortest_in_plane_bond_and_face_shortest_repeat_degrees": 0.0, "k_mesh": [5, 2, 1], "crystals": ["Ti₂AlC is indexed in P63/mmc, with a = 3.049 Å, c = 13.687 Å, as DFT relaxed it. It started from the Materials Project's entry mp-12990, which PET-MAD relaxed first."], "structure_relaxed_by_PET_MAD": {"cell_angstrom": [[4.574, -2.641, 0.0], [7.624, 13.204, 0.0], [0.0, 0.0, 31.903]], "elements": ["Al", "Al", "Al", "Al", "Al", "Al", "Al", "Al", "Al", "Al", "Ti", "Ti", "Ti", "Ti", "Ti", "Ti", "Ti", "Ti", "Ti", "Ti", "C", "C", "C", "C", "C", "C", "C", "C", "C", "C", "Ti", "Ti", "Ti", "Ti", "Ti", "Ti", "Ti", "Ti", "Ti", "Ti", "Al", "Al", "Al", "Al", "Al", "Al", "Al", "Al", "Al", "Al", "Ti", "Ti", "Ti", "Ti", "Ti", "Ti", "Ti", "Ti", "Ti", "Ti", "C", "C", "C", "C", "C", "C", "C", "C", "C", "C", "Ti", "Ti", "Ti", "Ti", "Ti", "Ti", "Ti", "Ti", "Ti", "Ti", "Ta", "Ta", "Ta", "Ta", "Ta", "Ta", "Ta", "Ta", "Ta", "Ta", "Ta", "Ta", "Ta", "Ta", "Ta", "Ta", "Ta", "Ta", "Ta", "Ta", "Ta", "Ta", "Ta", "Ta", "Ta", "Ta", "Ta", "Ta", "Ta", "Ta", "Ta", "Ta", "Ta", "Ta", "Ta", "Ta", "Ta", "Ta", "Ta", "Ta", "Ta", "Ta", "Ta", "Ta"], "positions_angstrom": [[7.752, 6.125, 16.978], [6.151, 8.837, 16.955], [6.373, 3.333, 16.973], [4.786, 6.052, 16.992], [4.321, 0.747, 16.895], [3.176, 3.309, 16.924], [2.885, -1.732, 16.9], [1.282, 0.893, 16.894], [9.126, 8.86, 16.933], [7.536, 11.508, 16.91], [9.168, 7.044, 14.645], [7.619, 9.697, 14.634], [7.672, 4.38, 14.662], [6.139, 7.032, 14.656], [6.094, 1.737, 14.663], [4.605, 4.375, 14.667], [4.522, -0.867, 14.605], [3.013, 1.756, 14.615], [10.646, 9.704, 14.621], [1.482, -0.856, 14.614], [10.667, 7.926, 13.476], [9.127, 10.573, 13.464], [9.174, 5.268, 13.501], [7.635, 7.917, 13.489], [7.644, 2.622, 13.511], [6.128, 5.262, 13.511], [6.08, 0.007, 13.468], [4.58, 2.634, 13.492], [4.543, -2.632, 13.453], [3.017, 0.008, 13.449], [7.639, 6.146, 12.351], [6.104, 8.792, 12.341], [6.117, 3.51, 12.357], [4.594, 6.145, 12.358], [4.565, 0.891, 12.325], [3.056, 3.523, 12.344], [3.024, -1.755, 12.313], [1.502, 0.892, 12.314], [9.14, 8.799, 12.331], [7.605, 11.445, 12.32], [9.148, 7.042, 10.059], [7.624, 9.683, 10.059], [7.624, 4.401, 10.059], [6.099, 7.042, 10.059], [6.099, 1.761, 10.059], [4.574, 4.401, 10.059], [4.574, -0.88, 10.059], [3.049, 1.761, 10.059], [10.673, 9.683, 10.059], [1.525, -0.88, 10.059], [7.623, 6.161, 7.792], [6.098, 8.802, 7.792], [6.098, 3.52, 7.792], [4.574, 6.161, 7.792], [4.574, 0.88, 7.792], [3.049, 3.52, 7.792], [10.672, 11.443, 7.792], [1.524, 0.88, 7.792], [9.148, 8.802, 7.792], [7.623, 11.443, 7.792], [10.672, 7.922, 6.618], [9.148, 10.563, 6.618], [9.148, 5.281, 6.618], [7.623, 7.922, 6.618], [7.623, 2.641, 6.618], [6.098, 5.281, 6.618], [6.098, -0.0, 6.618], [4.574, 2.641, 6.618], [12.197, 10.563, 6.618], [3.049, -0.0, 6.618], [9.148, 7.042, 5.5], [7.623, 9.683, 5.5], [7.623, 4.401, 5.5], [6.098, 7.042, 5.5], [6.098, 1.761, 5.5], [4.574, 4.401, 5.5], [4.574, -0.88, 5.5], [3.049, 1.761, 5.5], [10.672, 9.683, 5.5], [9.148, 12.324, 5.5], [12.45, 7.306, 19.222], [9.626, 7.343, 19.251], [11.414, 4.733, 19.275], [13.584, 9.87, 19.194], [10.729, 9.898, 19.206], [14.587, 12.539, 19.228], [11.834, 12.502, 19.215], [15.411, 15.293, 19.248], [17.277, 12.62, 19.213], [16.287, 17.946, 19.297], [18.137, 15.31, 19.285], [13.384, 6.009, 21.641], [10.596, 6.018, 21.652], [7.82, 6.019, 21.658], [14.403, 8.617, 21.625], [11.605, 8.633, 21.632], [15.389, 11.246, 21.622], [12.618, 11.244, 21.624], [16.321, 13.908, 21.63], [13.569, 13.899, 21.623], [17.253, 16.574, 21.656], [14.497, 16.561, 21.645], [12.5, 7.311, 24.073], [9.728, 7.311, 24.073], [11.53, 4.67, 24.073], [13.47, 9.952, 24.073], [10.698, 9.952, 24.073], [14.44, 12.592, 24.073], [11.668, 12.592, 24.073], [15.411, 15.233, 24.073], [17.213, 12.592, 24.073], [16.381, 17.874, 24.073], [18.183, 15.233, 24.073], [13.401, 5.99, 26.403], [10.629, 5.99, 26.403], [7.856, 5.99, 26.403], [14.371, 8.631, 26.403], [11.599, 8.631, 26.403], [15.341, 11.272, 26.403], [12.569, 11.272, 26.403], [16.312, 13.913, 26.403], [13.54, 13.913, 26.403], [17.282, 16.554, 26.403], [14.51, 16.554, 26.403]]}, "structure_relaxed_by_DFT": {"cell_angstrom": [[4.574, -2.641, 0.0], [7.624, 13.204, 0.0], [0.0, 0.0, 31.903]], "elements": ["Al", "Al", "Al", "Al", "Al", "Al", "Al", "Al", "Al", "Al", "Ti", "Ti", "Ti", "Ti", "Ti", "Ti", "Ti", "Ti", "Ti", "Ti", "C", "C", "C", "C", "C", "C", "C", "C", "C", "C", "Ti", "Ti", "Ti", "Ti", "Ti", "Ti", "Ti", "Ti", "Ti", "Ti", "Al", "Al", "Al", "Al", "Al", "Al", "Al", "Al", "Al", "Al", "Ti", "Ti", "Ti", "Ti", "Ti", "Ti", "Ti", "Ti", "Ti", "Ti", "C", "C", "C", "C", "C", "C", "C", "C", "C", "C", "Ti", "Ti", "Ti", "Ti", "Ti", "Ti", "Ti", "Ti", "Ti", "Ti", "Ta", "Ta", "Ta", "Ta", "Ta", "Ta", "Ta", "Ta", "Ta", "Ta", "Ta", "Ta", "Ta", "Ta", "Ta", "Ta", "Ta", "Ta", "Ta", "Ta", "Ta", "Ta", "Ta", "Ta", "Ta", "Ta", "Ta", "Ta", "Ta", "Ta", "Ta", "Ta", "Ta", "Ta", "Ta", "Ta", "Ta", "Ta", "Ta", "Ta", "Ta", "Ta", "Ta", "Ta"], "positions_angstrom": [[7.776, 6.148, 16.923], [6.152, 8.843, 16.908], [6.499, 3.358, 16.956], [4.854, 6.067, 16.944], [4.229, 0.702, 16.885], [3.272, 3.317, 16.905], [2.848, -1.772, 16.882], [1.246, 0.885, 16.873], [9.122, 8.851, 16.891], [7.521, 11.495, 16.876], [9.174, 7.057, 14.629], [7.629, 9.704, 14.619], [7.679, 4.405, 14.653], [6.145, 7.051, 14.642], [6.102, 1.747, 14.672], [4.616, 4.397, 14.663], [4.53, -0.875, 14.596], [3.025, 1.759, 14.616], [10.658, 9.704, 14.608], [1.498, -0.857, 14.608], [10.676, 7.934, 13.469], [9.137, 10.58, 13.46], [9.18, 5.282, 13.493], [7.642, 7.929, 13.481], [7.647, 2.633, 13.521], [6.135, 5.278, 13.508], [6.086, 0.014, 13.484], [4.588, 2.643, 13.506], [4.554, -2.627, 13.451], [3.026, 0.016, 13.451], [7.643, 6.157, 12.343], [6.11, 8.803, 12.332], [6.122, 3.517, 12.364], [4.598, 6.153, 12.357], [4.576, 0.898, 12.335], [3.061, 3.529, 12.356], [3.032, -1.747, 12.311], [1.511, 0.899, 12.318], [9.148, 8.809, 12.323], [7.614, 11.454, 12.316], [9.148, 7.042, 10.059], [7.624, 9.683, 10.059], [7.624, 4.401, 10.059], [6.099, 7.042, 10.059], [6.099, 1.761, 10.059], [4.574, 4.401, 10.059], [4.574, -0.88, 10.059], [3.049, 1.761, 10.059], [10.673, 9.683, 10.059], [1.525, -0.88, 10.059], [7.623, 6.161, 7.792], [6.098, 8.802, 7.792], [6.098, 3.52, 7.792], [4.574, 6.161, 7.792], [4.574, 0.88, 7.792], [3.049, 3.52, 7.792], [10.672, 11.443, 7.792], [1.524, 0.88, 7.792], [9.148, 8.802, 7.792], [7.623, 11.443, 7.792], [10.672, 7.922, 6.618], [9.148, 10.563, 6.618], [9.148, 5.281, 6.618], [7.623, 7.922, 6.618], [7.623, 2.641, 6.618], [6.098, 5.281, 6.618], [6.098, -0.0, 6.618], [4.574, 2.641, 6.618], [12.197, 10.563, 6.618], [3.049, -0.0, 6.618], [9.148, 7.042, 5.5], [7.623, 9.683, 5.5], [7.623, 4.401, 5.5], [6.098, 7.042, 5.5], [6.098, 1.761, 5.5], [4.574, 4.401, 5.5], [4.574, -0.88, 5.5], [3.049, 1.761, 5.5], [10.672, 9.683, 5.5], [9.148, 12.324, 5.5], [12.396, 7.265, 19.193], [9.549, 7.305, 19.22], [11.338, 4.698, 19.241], [13.57, 9.824, 19.172], [10.696, 9.846, 19.187], [14.614, 12.493, 19.21], [11.835, 12.44, 19.216], [15.434, 15.249, 19.281], [17.326, 12.555, 19.193], [16.23, 17.915, 19.254], [18.111, 15.274, 19.282], [13.358, 5.978, 21.631], [10.576, 5.989, 21.644], [7.807, 5.99, 21.65], [14.389, 8.575, 21.611], [11.583, 8.594, 21.62], [15.385, 11.2, 21.611], [12.612, 11.198, 21.614], [16.321, 13.86, 21.635], [13.57, 13.854, 21.614], [17.239, 16.545, 21.654], [14.487, 16.526, 21.653], [12.495, 7.28, 23.991], [9.722, 7.28, 23.991], [11.524, 4.639, 23.991], [13.465, 9.92, 23.991], [10.693, 9.92, 23.991], [14.435, 12.561, 23.991], [11.663, 12.561, 23.991], [15.406, 15.202, 23.991], [17.208, 12.561, 23.991], [16.376, 17.843, 23.991], [18.178, 15.202, 23.991], [13.396, 5.959, 26.321], [10.624, 5.959, 26.321], [7.851, 5.959, 26.321], [14.366, 8.6, 26.321], [11.594, 8.6, 26.321], [15.336, 11.241, 26.321], [12.564, 11.241, 26.321], [16.306, 13.882, 26.321], [13.534, 13.882, 26.321], [17.277, 16.523, 26.321], [14.505, 16.523, 26.321]]}, "run_times": ["search of a film's placings with PET-MAD (124 atoms): 55 s on 16 vCPUs (AMD EPYC).", "r²SCAN+rVV10 relaxation of a slab, 5 runs (44 to 124 atoms): 71 to 591 s each on 16 vCPUs (AMD EPYC)."]}